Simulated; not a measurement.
{"formula": "HfZrO4", "space_group": "Cmmm", "property": "barrier to an ion's migration", "of": {"ion": "O", "charge": -2, "mechanism": "vacancy", "path": "the easiest that leads in all three directions"}, "method": {"name": "r²SCAN in a supercell, on paths from nudged elastic bands in the learned potential PET-MAD", "program": "The DFT code, with UPET 0.3.1 and ASE 3.30 for the paths", "known_error": "For doubly charged ions in crystals without moments we have compared only four barriers with measurements, which plain r²SCAN missed by 0.1 to 0.3 eV, three of them too low."}, "notes": ["The barrier is the least energy, above the lowest form of one isolated vacancy, at which the hops that were found join into one network in three directions. The energy to make the vacancy, its binding to other defects, and zero-point motion are left out.", "The supercell has 48 atoms and repeats every 9.4 Å, with the crystal's lattice held. The vacancy is made by removing O²⁻, against a uniform background charge, so no polaron goes with it.", "The potential's own values and the size corrections come from structures that the learned potential PET-MAD relaxed and DFT didn't. The potential was trained on r²SCAN, and has no notion of charge.", "Each energy has its own size correction, for the strain between the defect and its periodic copies, which the potential finds in a cell of 288 atoms. By a sum over point charges, the charge's interaction with its copies makes the barrier too high by about 0.8 eV divided by the static permittivity, which wasn't calculated.", "An element's sites are numbered in the order in which the structure lists them.", "Fixed settings of the search for hops, unless a run says otherwise: BFGS relaxes the defect's forms to 0.015 eV/Å or for 150 steps, whichever comes first. A band starts with 5 to 9 images between its ends, and has springs of 1 eV/Å² and the improved tangent. FIRE moves it to 0.3 eV/Å or for 25 steps, and then, with its top image climbing and looser limits for the others, to 0.04 eV/Å or for 80 steps. A band that passes a resting place is split there. A top image that hasn't settled is then moved on its own, by BFGS. A hop is given up if its ends relax to other places, if over 0.12 eV/Å is left on its top image, or if an atom jumps over 2.2 Å between images. In a larger cell BFGS relaxes each form and saddle to 0.01 eV/Å or for 110 steps, with a saddle kept from moving along its band. Any band still running 120 minutes into the search is stopped, and so is any relaxation at 180 minutes.", "Fixed settings of DFT's correction of a hop: it takes up to 10 quasi-Newton steps, which start from the potential's force constants and move no atom over 0.2 Å. They end once the next is predicted to change the energy by under 0.02 eV, or 0.06 after the last that is allowed, and that change is added. A saddle whose first forces reach 0.15 eV/Å (rms) is also tested by a step off it.", "The values leave out spin–orbit coupling.", "The remaining notes are on the crystal's structure and ground state.", "The gap in r²SCAN is typically 20 to 30% too narrow, by our tests."], "caution": "Some of these results are doubtful; see the notes after them.", "values": {"barrier_in_all_three_directions_eV": 1.16, "hops_calculated_in_DFT": [{"between": "O2 and O1", "length_Å": 2.98, "saddle_above_the_lowest_form_eV": 1.14}, {"between": "O2 and O1", "length_Å": 2.96, "saddle_above_the_lowest_form_eV": 1.16}], "energy_above_the_lowest_form_eV": {"O2": 0.0, "O1": 0.11}, "neighbours_of_the_moving_ion": {"at_the_limiting_saddle": "1 Hf at 2.00 Å and 1 Zr at 2.21 Å", "nearest_other_atom_there": "Hf at 2.51 Å", "nearest_Hf_there_had_they_not_moved": "1.79 Å", "nearest_Hf_when_it_is_on_its_lattice_site": "1 at 2.09 Å"}, "size_correction_in_the_barrier_eV": -0.01, "by_the_learned_potential_alone": {"barrier_in_all_three_directions_eV": 1.33, "energies_along_the_limiting_hop_without_size_correction_eV": [0.04, 0.1, 0.9, 1.34, 0.93, 0.3, 0.01], "limiting_hop_bows_by_Å": 0.4}}, "structure": {"cell": {"a": 6.856, "b": 6.871, "c": 3.239}, "sites": [["Hf", "2a", 0, 0, 0], ["Zr", "2c", 0.5, 0, 0.5], ["O", "4g", 0.3043, 0, 0], ["O", "4j", 0, 0.1935, 0.5]], "relaxed_in": "r²SCAN", "starting_structure": "a calculated one from the Materials Project"}, "ground_state": {"method": "r²SCAN", "program": "dft", "energy_above_hull_meV_per_atom": 52, "magnetic_order": "none"}, "notes_on_the_results": {"notes": ["As the potential relaxes it, without DFT, the vacancy is lowest at O2. It is 0.06 eV higher at O1.", "On the potential's vacancy and saddle, r²SCAN found forces of 0.17 eV/Å (rms). Relaxing them in r²SCAN moved atoms by up to 0.10 Å. That took 1 step for the vacancy and 1 step for the saddle.", "The easiest path, which crosses the crystal in the bc plane, takes 1.14 eV, by a calculation that rests partly on structures which only the potential relaxed.", "In the supercell the potential has 1.26 eV for the saddle that limits its own easiest path, and on the same structures, with no atom moved, a second potential, PET-OMat, has 1.30 eV.", "The search follows a limited number of forms and hops, and can miss a lower path. Of 12 candidate hops, 8 were followed to a saddle.", "The remaining notes are on the crystal's structure and ground state.", "Another structure of this formula, one from the Materials Project in space group I4_1md, lies 15 meV per atom below the crystal."]}, "run_times": {"this_property": ["The learned potential PET-MAD, relaxations and nudged elastic bands for a vacancy's hops (47 atoms, at least 8 paths, minima and saddles relaxed again with 287 atoms): 5.2 min on 16 vCPUs (Intel Xeon).", "The learned potential PET-MAD, finite-difference Hessian to precondition DFT's steps, 4 runs (47 atoms): 27 to 40 s each on 4 vCPUs (AMD EPYC), summing to 2.4 min.", "r²SCAN single point, 15 runs (47 atoms, 1 k-point, charged cell): 19 to 38 s each on 4 vCPUs, summing to 6.5 min.", "Together these used 2.0 vCPU-hours."]}}